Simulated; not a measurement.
{"formula": "Sr3Cu2As4", "space_group": "C2/m", "property": "orbital make-up of the electronic states", "method": {"name": "r²SCAN, with Löwdin's projections of the states", "program": "our DFT code", "known_error": "In our tests on 61 crystals, our DFT code and VASP agreed within 0.05 eV on a centre and 1 point on a share nine times in ten, but another choice of orbitals often changes a share by 10 to 60% of itself, and typically moves a centre by 0.1 eV, or by 0.3 for an early metal's d and 0.7 for a metal's p."}, "notes": ["Our DFT code projects the states on free atoms' orbitals, made orthogonal by Löwdin's method, and our own script averages over energy, so counts and shares are approximate.", "A shell's centre is the mean energy of the middle 80% of its filled states, over all its element's atoms, and its marks are the means around their 10% and 90% points. Its count includes its share of the bonds, so a formally empty shell has one too.", "Energies are from the Fermi level, and states are counted down to −12 eV, or −17 for As 4s and As 4p. A shell may have gaps between its marks, so its centre is a mean and needn't be a level. Weight in a distant band can pull a mark far out, and the centre too.", "Densities of states are of both spins, and are converged to about 5%, except beside narrow peaks and in dips. Those at the Fermi level are averaged over about 0.1 eV, so beside a steep edge they take in its tail.", "The rest of the states lies in shells that aren't named, such as most elements' outer s, or in no orbital, as between the atoms. Most metals' empty p shells aren't projected on, so their neighbours' counts and shares take in part of that weight.", "The empty d shell of Sr is projected on for the shares, and not for the counts.", "The d shell of Sr is wide enough to take in part of the neighbours' states, so its weight at the Fermi level can be too high."], "caution": "The crystal's structure or ground state is in some doubt; see the notes after the results.", "values": {"filled_shells": {"Cu 3d": {"electrons_per_atom": 9.8, "centre_eV": -3.38, "lower_mark_eV": -4.3, "upper_mark_eV": -2.2}, "As 4s": {"electrons_per_atom": 1.7, "centre_eV": -11.06, "lower_mark_eV": -13.1, "upper_mark_eV": -6.6}, "As 4p": {"electrons_per_atom": 4.3, "centre_eV": -3.0, "lower_mark_eV": -5.5, "upper_mark_eV": -0.9}}, "states_at_the_fermi_level_per_eV_per_atom": 0.038, "mean_states_per_eV_per_atom_in_ranges_from_the_fermi_level": {"−1.5 to 0 eV": 0.43, "−0.3 to 0 eV": 0.054, "0 to 0.3 eV": 0.095, "0 to 1.5 eV": 0.29}, "shares_at_the_fermi_level_percent": {"As 4p": 68, "Sr 4d": 14, "Cu 3d": 9, "As 4s": 5, "the rest": 5}, "states_at_the_fermi_level_per_eV_per_atom_of_its_element": {"Sr 4d": 0.016, "Cu 3d": 0.014, "As 4s": 0.004, "As 4p": 0.058}}, "structure": {"cell": {"a": 11.717, "b": 4.253, "c": 8.829, "beta": 102.44}, "sites": [["Sr", "2a", 0, 0, 0], ["Sr", "4i", 0.3562, 0, 0.34], ["Cu", "4i", 0.3713, 0, 0.7253], ["As", "4i", 0.0831, 0, 0.3623], ["As", "4i", 0.2833, 0, 0.9416]], "relaxed_in": "r²SCAN", "starting_structure": "a calculated one from the Alexandria database"}, "ground_state": {"method": "r²SCAN", "program": "our DFT code", "energy_above_hull_meV_per_atom": 45, "magnetic_order": "none"}, "notes_on_the_results": {"notes": ["Within 1.5 eV of the Fermi level the density of states, per eV and atom and averaged over about 0.1 eV, is highest (0.87) at −1.45 eV. Within 1.5 eV of the Fermi level it is lowest (0.029) at −0.05 eV.", "The remaining notes are on the crystal's structure and ground state.", "The ground state's bands, in r²SCAN, touch or overlap only slightly, and that functional can close a real gap."]}, "run_times": {"this_property": ["Our DFT code, r²SCAN single point with density of states, 2 runs (9 atoms, 324 k-points, 2,312-point k-mesh for the density of states): 38 to 55 s each on 16 vCPUs (AMD EPYC).", "Of these, the runs added for the analysis of the shells (methods run: r²SCAN) used 15 vCPU-minutes.", "Of these, the runs added for the analysis of the Fermi level (methods run: r²SCAN) used 10 vCPU-minutes.", "A calculation may also rest on runs that weren't added for it."]}}